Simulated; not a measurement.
{"formula": "Ca3BiRu4O14", "space_group": "R-3m", "property": "band gap", "method": {"name": "HSE06, without phonons or spin–orbit coupling", "program": "dft", "known_error": "In our one test on a magnet of a 4d or 5d metal HSE06's gap was about 2 eV wider than the measured one, and in 44 magnetic insulators of 3d metals it missed by 0.7 eV on average."}, "notes": ["Whether the gap is direct is judged in the zone of the magnetic cell, which is twice as large as the crystal's primitive cell and folds its bands.", "Spin–orbit coupling, which is left out, may narrow or close this gap.", "In our tests on 266 insulators with bismuth, it took 0.45 eV off the gap in the median, and up to 1.7.", "HSE06 with spin–orbit coupling isn't set up here for magnets.", "The remaining notes are on the crystal's structure and ground state.", "The magnetic orders were compared without spin–orbit coupling, which is strong on Ru, and can change which is lowest.", "r²SCAN can choose the wrong magnetic order, or give one to a crystal that really has none."], "caution": "Some of these results are doubtful; see the notes after them.", "values": {"band_gap_eV": 0.77, "gap_type": "direct", "least_direct_gap_eV": 0.77, "band_gap_with_spin_orbit_eV": null}, "structure": {"cell": {"a": 7.201, "c": 17.653}, "sites": [["Ca", "9d", 0.5, 0, 0.5], ["Bi", "3a", 0, 0, 0], ["Ru", "3b", 0, 0, 0.5], ["Ru", "9e", 0.5, 0, 0], ["O", "6c", 0, 0, 0.1225], ["O", "18h", 0.1314, 0.8686, 0.4403], ["O", "18h", 0.1372, 0.8628, 0.6888]], "relaxed_in": "r²SCAN", "starting_structure": "a guess, made by putting other elements into another crystal's structure, and relaxing or resizing it with learned potentials"}, "ground_state": {"method": "r²SCAN", "program": "dft", "energy_above_hull_meV_per_atom": 0, "band_gap_eV": 0.1, "band_gap_with_spin_orbit_eV": 0.0, "magnetic_order": "antiferromagnetic"}, "notes_on_the_results": {"notes": ["HSE06 can hold up moments and open a false gap in a compound of a 4d or 5d metal that is really a metal, as many ruthenates and molybdates are.", "The remaining notes are on the crystal's structure and ground state.", "In its magnetic order, a distortion shifts atoms by up to 0.05 Å, which is averaged out in the structure that is given."]}, "run_times": {"this_property": ["HSE06 single point with band energies, 3 runs (44 atoms, 18 k-points, spin-polarised): from 2.1 min (bands at 7 k-points) to 3.7 min (bands at 9 k-points) on 32 vCPUs (AMD EPYC), summing to 8.4 min.", "PBEsol+U single point, 2 runs (44 atoms, 4 k-points, spin-polarised): 17 to 19 s each on 4 vCPUs (AMD EPYC).", "PBEsol+U search for the lowest filling of the orbitals (44 atoms, 4 k-points, spin-polarised, light settings): 2.3 min on 4 vCPUs (AMD EPYC).", "Together these used 4.7 vCPU-hours."]}}